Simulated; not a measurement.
{"formula": "SnP2O7", "space_group": "P-1", "property": "large polarons", "method": {"name": "r²SCAN, by Fröhlich's model and Feynman's solution of it, from the band masses, the Born charges and the vibrations at Γ", "program": "dft", "known_error": "In our tests on six simple semiconductors and halides, the electrons' coupling lay within 20% of the value that follows from measurements in five (listed by Devreese, arXiv:cond-mat/0004497) and was half of it in CuCl (whose measured phonon we took from memory), and holes, edges of d or f bands and compounds of Pb, Bi or Po weren't tested."}, "notes": ["Spin–orbit coupling is left out. Where an edge is made of the levels of Sn, other than s levels, it can change that carrier's mass severalfold, and the other values change with the mass.", "Masses are in electron masses, at the polar phonons' energy from each band edge, and α is the Fröhlich coupling. The model leaves out short-range forces, which can trap a carrier whatever its α.", "Here k is in the reciprocal vectors of the cell that is given.", "The remaining notes are on the crystal's structure and ground state.", "The gap in r²SCAN is typically 20 to 30% too narrow, by our tests."], "caution": "Some of these results are doubtful; see the notes after them.", "structure": {"cell": {"a": 5.116, "b": 6.764, "c": 8.415, "alpha": 68.66, "beta": 88.81, "gamma": 88.8}, "sites": [["Sn", "2i", 0.2419, 0.2104, 0.2312], ["P", "2i", 0.2474, 0.1161, 0.6636], ["P", "2i", 0.2768, 0.4512, 0.8127], ["O", "2i", 0.0356, 0.9407, 0.2842], ["O", "2i", 0.0958, 0.6414, 0.7396], ["O", "2i", 0.1765, 0.2867, 0.9781], ["O", "2i", 0.2857, 0.344, 0.6733], ["O", "2i", 0.3099, 0.1494, 0.4804], ["O", "2i", 0.4372, 0.9623, 0.7866], ["O", "2i", 0.4439, 0.4843, 0.1746]], "relaxed_in": "r²SCAN", "starting_structure": "a calculated one from the Materials Project"}, "values": {"electron_frohlich_coupling": 2.51, "electron_polaron_binding_meV": 191, "electron_polaron_mass_m_e": 1.1, "hole_frohlich_coupling": null, "hole_polaron_binding_meV": null, "hole_polaron_mass_m_e": null, "mean_longitudinal_polar_phonon_meV": 74}, "ground_state": {"method": "r²SCAN", "program": "dft", "energy_above_hull_meV_per_atom": 0, "magnetic_order": "none"}, "notes_on_the_results": {"notes": ["ε∞ is 2.59 and ε₀ is 5.74, and 1/ε∞ − 1/ε₀, as a mean over directions, is 0.212. The longitudinal polar modes that screen most lie between 29 and 156 meV. One mean stands for them only roughly.", "Electrons, at Γ: the conductivity mass is 0.67, and α uses ⟨√m⟩² = 0.67. Summed over the polar modes, α is 2.51, and with a mean phonon of 74 meV the length √(ħ/2mω) is 8.8 Å. The polaron is bound by 191 meV, and its mass is 1.1.", "Holes, at the zone-boundary point k = (0, 0.5, 0): the conductivity mass is 4.8, and α uses ⟨√m⟩² = 6.1. Summed over the polar modes, α is 7.58, and with a mean phonon of 73 meV the length √(ħ/2mω) is 2.9 Å. The polaron is bound by 655 meV, and its mass is 380. With the band's anisotropy, the coupling is taken to add to the polaron's mass as α = 9.40 would in a round band. By direction and band, the masses run from about 2.1 to 18 or more, so one mass stands for them only roughly. The polaron's binding and mass are unsure, since so strongly coupled a carrier may well trap itself and hop, which a large polaron's model doesn't describe. None of these numbers for the holes counts as a value, since in r²SCAN another valley at the zone-boundary point k = (0.5, 0.5, 0), or a flat stretch of the band, lies within 0.05 eV of their edge, and the model leaves that out."]}, "run_times": {"this_property": ["r²SCAN DFPT Γ-point phonons, permittivity and Born charges with their ground state (20 atoms, 45 k-points, further k-points of its own for the field's response): 62 s on 16 vCPUs (Intel Xeon).", "r²SCAN single point with band energies, 2 runs (20 atoms, 45 k-points, bands at 189 k-points): 20 to 27 s each on 16 vCPUs (Intel Xeon).", "r²SCAN single point with band energies, 3 runs (20 atoms, 45 k-points, bands at 7 k-points): 25 to 27 s each on 4 vCPUs (Intel Xeon), summing to 77 s.", "Together these used 34 vCPU-minutes."]}}